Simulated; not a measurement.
{"formula": "Y2TiIr2", "space_group": "C2/c", "property": "relaxed structure and formation energy", "method": {"name": "r²SCAN", "program": "dft", "known_error": "On alloys and other crystals with few anions or none in our tests, it missed measured formation enthalpies by 0.05 eV per atom and volumes by 1.5% on average. Its competing phases and elements may have used any of our builds. Put on one zero, their energies agreed within 0.13 meV per atom in nine of ten, but about one magnetic run in fifty ended in another state."}, "notes": ["A learned potential took the relaxation's first steps, and DFT finished it. No distortion of lower symmetry was looked for, except any that an order of spins or orbitals brings, so the crystal may be unstable against one.", "The values with spin–orbit coupling rest on a further run, with no atom moved. All the others leave it out.", "The hull is built from a list of measured and predicted phases of these elements, in the same method. Most of those were relaxed by a learned potential and then loosely by DFT, which in a few left the potential's cell as it was.", "In our tests the cohesive energies of 22 transition metals missed by 0.4 eV per atom on average, and a compound carries its elements' errors in proportion.", "The states at the Fermi level are averaged over about 0.1 eV.", "The formation energy is relative to hcp Y (ferromagnetic in r²SCAN, unlike the real metal; the moments lower that metal by about 40 meV per Y atom), ω-Ti (lower in r²SCAN than its usual form) and fcc Ir.", "Our list of phases has no other structure of this formula, so none was compared."], "values": {"formation_energy_eV_per_atom": -0.856, "energy_above_hull_meV_per_atom": 25, "cohesive_energy_eV_per_atom": 6.29, "band_gap_eV": 0.0, "states_at_fermi_level_per_eV_per_atom": 0.88, "unenhanced_sommerfeld_coefficient_mJ_per_K2_per_mol_of_atoms": 2.08, "density_g_per_cm3": 9.61, "volume_Å3_per_atom": 21.1, "magnetic_order": "none", "formation_energy_with_spin_orbit_eV_per_atom": -0.853, "band_gap_with_spin_orbit_eV": 0.0, "states_at_fermi_level_with_spin_orbit_per_eV_per_atom": 0.85, "dimensions_of_bonding": 3, "is_polar": false, "nearest_neighbours_Å": {"Ti–Ir": 2.5, "Y–Ir": 2.98}, "neighbours": {"Y": "6 Ir at 2.98 to 3.10 Å, 4 Ti at 3.22 to 3.50 Å and 5 Y at 3.60 to 3.67 Å", "Ti": "4 Ir (2 at 2.50 and 2 at 2.56 Å) and 8 Y at 3.22 to 3.50 Å", "Ir": "2 Ti at 2.50 and 2.56 Å, 1 Ir at 2.64 Å and 6 Y at 2.98 to 3.10 Å"}, "shortest_distances_of_other_pairs_Å": {"Ti–Ti": 3.98}, "lowest_mixture_of_other_formulas": [{"formula": "YTi2Ir2", "space_group": "I4/mmm", "share_of_atoms": 0.455, "formation_energy_eV_per_atom": -0.903, "structure_is_from": "OQMD"}, {"formula": "Y5Ir3", "space_group": "P4/ncc", "share_of_atoms": 0.436, "formation_energy_eV_per_atom": -0.832, "structure_is_from": "the Materials Project"}, {"formula": "Y2TiIr3", "space_group": "P6_3/mmc", "share_of_atoms": 0.109, "formation_energy_eV_per_atom": -0.98, "structure_is_by_analogy": true}], "energy_above_that_mixture_meV_per_atom": 25}, "structure": {"cell": {"a": 10.052, "b": 5.658, "c": 7.596, "beta": 102.42}, "sites": [["Y", "8f", 0.1464, 0.1332, 0.1456], ["Ti", "4e", 0, 0.6039, 0.25], ["Ir", "8f", 0.1338, 0.3576, 0.5003]], "relaxed_in": "r²SCAN", "before_relaxation": {"source": "a calculated one from the Alexandria database", "space_group": "C2/c", "cell": {"a": 10.051, "b": 5.683, "c": 7.635, "beta": 102.5}, "sites": [["Y", "8f", 0.1466, 0.1329, 0.1455], ["Ti", "4e", 0, 0.608, 0.25], ["Ir", "8f", 0.134, 0.3593, 0.5004]]}}, "notes_on_the_results": {"notes": ["Weak moments appear on a coarse mesh of k-points, but not on the finest."]}, "run_times": {"relaxation_and_ground_state": ["The learned potential PET-MAD, first guess at the structure, which DFT may not use (10 atoms): 13 s on 4 vCPUs (AMD EPYC).", "r²SCAN single point, 2 runs (10 atoms): 14 s (192 k-points, light settings) and 25 s (48 k-points, spin-polarised) on 4 vCPUs (AMD EPYC).", "r²SCAN single point, 23 runs: from 10 s (10 atoms, 192 k-points, spin-polarised, light settings) to 3.1 min (20 atoms, 120 k-points, spin-polarised, light settings) on 16 vCPUs (AMD EPYC), summing to 19 min.", "r²SCAN relaxation (10 atoms, 200 k-points, spin-polarised, 8 steps): 47 s on 16 vCPUs (AMD EPYC).", "r²SCAN single point with band energies (10 atoms, 240 k-points, bands at 297 k-points): 18 s on 16 vCPUs (AMD EPYC).", "r²SCAN single point with density of states (10 atoms, 90 k-points, 720-point k-mesh for the density of states): 13 s on 16 vCPUs (AMD EPYC).", "r²SCAN+SOC single point with density of states (10 atoms, 90 k-points, 720-point k-mesh for the density of states): 38 s on 16 vCPUs (AMD EPYC).", "Together these used 5.7 vCPU-hours."]}}